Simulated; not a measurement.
{"formula": "Rb2Zn3(SeO3)4", "space_group": "P2_1/c", "property": "relaxed structure and ground state", "method": {"name": "rVV10", "program": "VASP 6.6.1", "in_general": "The crystal is relaxed with density functional theory in VASP, a plane-wave PAW code, using rVV10, a nonlocal van der Waals functional, with spin. DFT starts from a learned potential's guess (PET-MAD or PET-OMat) where that lies near the starting structure, and from the starting structure too where the guess goes far. A few collinear magnetic orders are tried wherever a moment survives, and the relaxation keeps the starting symmetry unless such an order lowers it. All this is at 0 K, for perfectly ordered crystals, without zero-point energy, spin–orbit coupling or a Hubbard U. VASP gives the energies, forces and stresses, and our own optimiser moves the atoms and the cell, with the stress corrected for the finite cutoff."}, "structure": {"cell": {"a": 14.433, "b": 6.933, "c": 14.738, "beta": 93.64}, "sites": [["Rb", "4e", -0.005, 0.1391, 0.3342], ["Rb", "4e", 0.4956, 0.6645, 0.1714], ["Zn", "4e", 0.1124, 0.164, 0.0769], ["Zn", "4e", 0.2576, 0.0999, 0.7744], ["Zn", "4e", 0.3873, 0.1378, 0.0776], ["Se", "4e", 0.1137, 0.6351, 0.408], ["Se", "4e", 0.2467, 0.5506, 0.7275], ["Se", "4e", 0.2583, -0.0235, 0.5553], ["Se", "4e", 0.3826, 0.6769, 0.408], ["O", "4e", 0.0067, 0.7272, 0.3661], ["O", "4e", 0.0835, 0.0905, 0.9474], ["O", "4e", 0.1469, 0.062, 0.5707], ["O", "4e", 0.1569, 0.5838, 0.3031], ["O", "4e", 0.1807, 0.5664, 0.6236], ["O", "4e", 0.1939, 0.1496, 0.2756], ["O", "4e", 0.3144, 0.1709, 0.507], ["O", "4e", 0.3085, 0.5281, 0.1664], ["O", "4e", 0.3529, 0.0485, 0.2008], ["O", "4e", 0.3712, 0.0495, 0.8571], ["O", "4e", 0.405, 0.6205, 0.5223], ["O", "4e", 0.4907, 0.7561, 0.3763]], "relaxed_in": "rVV10", "starting_structure": "a measured one from the Crystallography Open Database", "before_relaxation": {"space_group": "P2_1/c", "cell": {"a": 14.063, "b": 7.103, "c": 14.608, "beta": 94.31}, "sites": [["Rb", "4e", 0.0001, 0.1315, 0.339], ["Rb", "4e", 0.4964, 0.6597, 0.1673], ["Zn", "4e", 0.1052, 0.1591, 0.0758], ["Zn", "4e", 0.2582, 0.101, 0.7702], ["Zn", "4e", 0.3867, 0.1257, 0.0782], ["Se", "4e", 0.1187, 0.6181, 0.4045], ["Se", "4e", 0.2446, 0.5437, 0.7274], ["Se", "4e", 0.2556, 0.0068, 0.552], ["Se", "4e", 0.383, 0.6713, 0.4061], ["O", "4e", 0.016, 0.7262, 0.3717], ["O", "4e", 0.0794, 0.0836, 0.9475], ["O", "4e", 0.145, 0.0764, 0.5702], ["O", "4e", 0.1504, 0.5539, 0.3008], ["O", "4e", 0.1774, 0.5582, 0.6274], ["O", "4e", 0.2006, 0.15, 0.2735], ["O", "4e", 0.3058, 0.1983, 0.5095], ["O", "4e", 0.308, 0.5044, 0.1594], ["O", "4e", 0.3518, 0.0324, 0.1998], ["O", "4e", 0.3717, 0.0399, 0.8534], ["O", "4e", 0.4045, 0.6162, 0.5178], ["O", "4e", 0.4908, 0.7456, 0.3788]]}}, "values": {"volume_Å3_per_atom": 17.52, "density_g_per_cm3": 3.95, "formation_energy_eV_per_atom": -1.301, "band_gap_eV": 3.87, "least_direct_gap_eV": 3.87, "magnetic_order": "none"}, "measured": ["The calculation began from the structure of COD 1560652 (Lü et al., Journal of Solid State Chemistry, 2016, doi:10.1016/j.jssc.2016.09.031)."], "notes_on_the_results": {"notes": ["Relaxed Rb₂Zn₃(SeO₃)₄: space group P2_1/c, 84 atoms in the primitive cell, 17.52 Å³ per atom, 3.95 g/cm³", "Neighbours: Rb1 and Rb2 have 7 O at 2.77 to 3.41 Å [more O from 3.68 Å]. Zn1, Zn2 and Zn3 have 4 O at 1.95 to 2.02 Å [ZnO₄, with angles of 92 to 132°]. Se1, Se2, Se3 and Se4 have 3 O at 1.73 to 1.75 Å [SeO₃ trigonal pyramid]. O1 and O12 have 1 Se at 1.74 to 1.75 Å, 1 Zn at 2.01 to 2.02 Å (Se–O–Zn 122 to 124°) and 2 Rb at 2.90 to 3.09 Å. O2, O3, O4, O6, O8, O10 and O11 have 1 Se at 1.73 to 1.75 Å, 1 Zn at 1.97 to 2.01 Å (Se–O–Zn 118 to 129°) and 1 Rb at 2.77 to 3.05 Å. O5 has 1 Se at 1.75 Å, 1 Zn at 1.98 Å (Se–O–Zn 119°) and 1 Rb at 3.34 Å. O7 has 1 Se at 1.75 Å and 1 Zn at 1.95 Å (Se–O–Zn 124°). O9 has 1 Se at 1.75 Å, 1 Zn at 2.01 Å (Se–O–Zn 126°) and 2 Rb at 2.91 and 3.41 Å. The shortest Zn–Zn distance is 3.84 Å and Rb–Zn 3.85 Å.", "DFT ends in this structure both from the starting structure and from a learned potential's guess.", "Formation energy: −1.301 eV per atom, from bcc Rb (space group Im-3m), hcp Zn (space group P6_3/mmc), trigonal Se (space group P3_121) and O₂ molecules.", "Magnetism: no moments survive from a start with parallel spins.", "Band gap (rVV10): 3.87 eV, direct, at a point near k = (0, 0.11, 0). The valence bands are as high at the zone-boundary point k = (0, 0.5, 0), to within 0.01 eV. Here k is in the reciprocal axes of the conventional cell."]}, "run_times": {"this_calculation": ["The learned potential PET-MAD, first guess at the structure, which DFT may not use (84 atoms): 20 s on 4 vCPUs (Intel Xeon).", "VASP, rVV10 single point, 3 runs (84 atoms): from 15 min (4 k-points, spin-polarised, light settings) to 61 min (12 k-points) on 32 vCPUs, summing to 96 min.", "The learned potential PET-OMat, finite-difference Hessian to precondition DFT's relaxation, 2 runs (84 atoms): 26 to 27 s each on 4 vCPUs (Intel Xeon).", "VASP, rVV10 relaxation, 2 runs (84 atoms, 4 k-points): 3.4 h (15 steps) and 4.8 h (16 steps) on 32 vCPUs.", "VASP, rVV10 single point with band energies (84 atoms, 8 k-points, bands at 87 k-points): 8.0 h on 32 vCPUs (Intel Xeon).", "Together these used 568 vCPU-hours."]}}